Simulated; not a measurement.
{"title": "Diffusion of Sc through Zr, by vacancies", "series": ["Guests in Zr, on the host's site", "Sc in elemental metals, on the host's site"], "method": "Plane-wave PAW DFT in our DFT code, in a neutral periodic cell of the ideal crystal, of fixed size, at 0 K, with no zero-point energy or spin–orbit coupling. The learned potential PET-MAD-S 1.6 proposed starting structures, and gives none of the values. r²SCAN relaxed them with quicker settings: a 2×2×2 k-mesh, a smearing of 0.2 eV, coarser grids, larger cores for a host's late metals, and plane waves that fade out around 390 eV. r²SCAN's energies are single points at those structures, on a 5×5×4 mesh (interpolated from a coarser one) with that cutoff at 390 eV and a search for lower electronic and magnetic states, and are extrapolated from a smearing of 0.1 eV to none. PBEsol, RPBE and optB86b-vdW gave single points on the coarse mesh, with spin only where r²SCAN has moments and with those structures stretched to each one's own lattice, and take r²SCAN's correction for the mesh.", "search": "The potential found 9 forms and tried 39 paths between them. r²SCAN then made 10 relaxations, screened the saddles that could matter by single points, and made 11 climbing-image elastic bands, from bent starts. No saddle's vibrations were calculated. The search allows one vacancy, within 5.8 Å of the guest, and at most one host atom on a wrong site, so it leaves out clusters of vacancies. This is diffusion through the perfect lattice, while in a real film grain boundaries are often much faster.", "definitions": "The migration barrier is the highest saddle of the lowest path found on which the guest can travel without end, over the defect's lowest form. The pair has to travel as a whole, so the vacancy must also get round the guest, or leave it and come back. A binding energy is positive where the two attract. The activation energies are the highest saddle over the lone guest on its site, with and without the cost of making the vacancy, and hold at low temperature while few guests are paired. But where a vacancy costs less than the binding energy, most guests on these sites are paired in equilibrium, so the one with equilibrium vacancies counts from the pair, and equals the migration barrier. Clusters aren't allowed for. A guest that prefers another sort of site has to pay that difference too. A removed host atom joins the host. A relaxation volume is by how much the defect would swell the crystal at a fixed shape (which the bulk modulus also assumes), and directions are on the conventional cell's three axes.", "known_errors": "Against measurements, the main method's activation energies were 7% off on average (0.23 eV, and at worst 32% too low, for Pt in Pt) for self-diffusion in 9 metals, and 6% off on average (0.22 eV, and at worst 17% too high, for Al in Zr) for 14 solutes in Ni, W, Ti and Zr. Differences between guests in one host were off by 0.28 eV, which is 74% of their mean size, and 10 of the 11 over 0.3 eV had the right sign. That misses our mark for the differences. The barrier wasn't checked apart from the other terms. In tests, a final mesh 1.6 times as dense moved 9 barriers by 0.01 eV on average (0.4% of their size, and 0.03 eV at most), and 21 vacancies' formation energies by 0.03 eV on average (1.4% of their size, and 0.13 eV at most). Cells of twice the size moved 14 barriers by 0.09 eV on average (3.0% of their size, and 0.39 eV at most), and 12 vacancies' formation energies by 0.07 eV on average (2.3% of their size, and 0.29 eV at most). VASP in our DFT code's place moved 7 barriers by 0.01 eV on average (0.3% of their size, and 0.02 eV at most), and 4 vacancies' formation energies by 0.01 eV on average (0.3% of their size, and 0.02 eV at most). The search can miss a lower path or form. Of 53 routes that a test searched again, twice as hard and with other potentials, 4 ended with a saddle or a resting form over 0.1 eV lower, and 2 with one that much higher, by up to 23% of the barrier. Binding energies are less sure in proportion. The denser mesh moved 7 of them by 0.03 eV on average (9% of their size, and 0.06 eV at most), and the larger cells moved 10 by 0.04 eV (10%, and 0.14 eV at most).", "host": {"name": "Zr", "structure": "hexagonal close-packed", "space_group": "P6_3/mmc (194)", "r²SCAN lattice constants, Å": [3.245, 3.245, 5.155], "r²SCAN bulk modulus, GPa": 95, "supercell": "96 sites, at least 12.98 Å from their images"}, "values": {"migration barrier, eV": {"r²SCAN": 0.75, "PBEsol": 0.6, "RPBE": 0.67, "optB86b-vdW": 0.62}, "vacancy's formation energy, eV": {"r²SCAN": 2.29, "PBEsol": 2.18, "RPBE": 2.05, "optB86b-vdW": 2.17}, "activation energy with equilibrium vacancies, eV": {"r²SCAN": 3.05, "PBEsol": 2.78, "RPBE": 2.73, "optB86b-vdW": 2.8}, "binding energy of the lowest pair, eV": {"r²SCAN": -0.01, "PBEsol": -0.01, "RPBE": 0.0, "optB86b-vdW": -0.01}, "activation energy at a fixed concentration of vacancies, eV": {"r²SCAN": 0.76, "PBEsol": 0.61, "RPBE": 0.68, "optB86b-vdW": 0.63}, "r²SCAN binding energy of a pair 5.62 Å apart, eV": -0.01, "the path's highest hop that moves the guest": {"in which": "the guest moves 3.05 Å", "its top over the lowest pair, eV": {"r²SCAN": 0.75, "PBEsol": 0.6, "RPBE": 0.67, "optB86b-vdW": 0.62}}, "directions": "That barrier is for travel within the (0 0 1) plane or any equivalent. A vacancy that goes further than 5.8 Å from the guest wasn't tried, and might open more directions at that barrier.", "migration barrier in all three dimensions (an upper bound), eV": {"r²SCAN": 0.76, "PBEsol": 0.63, "RPBE": 0.71, "optB86b-vdW": 0.64}, "agreement": "r²SCAN, PBEsol, RPBE and optB86b-vdW put the migration barrier from 0.60 to 0.75 eV, a spread of 20% of r²SCAN's value."}, "rates": {"about": "Each is log₁₀ of a rate in s⁻¹, as ν exp(−E/kT) with that functional's energy. ν is 2.8 THz, the frequency in a sine-shaped well of the limiting hop's r²SCAN height, length and mass. That leaves out the entropy and the number of equivalent hops, which can add two or more decades, and an error of 0.1 eV is 0.75 decades at 400 °C.", "one pair's passages over the highest saddle": {"100 °C": {"r²SCAN": 2.4, "PBEsol": 4.3, "RPBE": 3.4, "optB86b-vdW": 4.1}, "400 °C": {"r²SCAN": 6.9, "PBEsol": 8.0, "RPBE": 7.4, "optB86b-vdW": 7.8}, "800 °C": {"r²SCAN": 8.9, "PBEsol": 9.6, "RPBE": 9.3, "optB86b-vdW": 9.5}}, "one guest atom's, with equilibrium vacancies": {"100 °C": {"r²SCAN": -28.7, "PBEsol": -25.1, "RPBE": -24.4, "optB86b-vdW": -25.3}, "400 °C": {"r²SCAN": -10.4, "PBEsol": -8.4, "RPBE": -8.0, "optB86b-vdW": -8.5}, "800 °C": {"r²SCAN": -1.9, "PBEsol": -0.6, "RPBE": -0.4, "optB86b-vdW": -0.7}}}, "the lowest form, in r²SCAN": {"form": "The guest is on a site of Zr, 0.03 Å from its centre. Empty site: Zr (5.6 Å from the guest).", "guest's nearest atoms' distances, Å": {"Zr": [3.18, 3.18, 3.18, 3.19, 3.19, 3.19, 3.25, 3.25, 3.26, 3.26, 3.29, 3.29]}, "guest's moment, μB": 0.0, "relaxation volume, Å³": -9.7, "atoms around the guest (x y z from it, Å)": "Zr -0.01 1.88 2.57; Zr -0.01 1.88 -2.57; Zr 1.62 -0.96 2.57; Zr 1.62 -0.96 -2.57; Zr -1.65 -0.96 2.55; Zr -1.65 -0.96 -2.56; Zr -1.65 2.80 0.00; Zr 1.60 -2.84 0.00; Zr 3.26 -0.03 0.00; Zr 1.60 2.84 0.00; Zr -1.64 -2.85 0.00; Zr -3.29 0.00 0.00"}, "the highest saddle, in r²SCAN": {"on a hop in which": "the guest moves 3.05 Å", "guest's nearest atoms' distances, Å": {"Zr": [2.99, 3.0, 3.01, 3.02, 3.5, 3.51, 3.57, 3.57, 3.84, 3.84]}, "guest's moment, μB": 0.0, "relaxation volume, Å³": -10.9, "atoms around the guest (x y z from it, Å)": "Zr 2.61 0.46 -1.40; Zr -0.91 2.49 1.40; Zr 0.86 -2.54 -1.38; Zr -2.63 -0.52 1.38; Zr 2.30 2.32 1.28; Zr 0.85 3.15 -1.27; Zr -0.89 -3.21 1.29; Zr -2.34 -2.37 -1.28"}, "path": {"about": "Energies here are r²SCAN's with the quicker settings, over form A, which is the lowest with the final ones. These hops can be repeated without end, and each round advances the guest by 1.62 Å along [0 1 0] on average.", "forms": {"A": {"energy, eV": 0.0, "form": "The guest is on a site of Zr, 0.03 Å from its centre. Empty site: Zr (5.6 Å from the guest)."}, "B": {"energy, eV": -0.02, "form": "The guest is on a site of Zr, 0.07 Å from its centre. Empty site: Zr (3.1 Å from the guest)."}, "C": {"energy, eV": 0.01, "form": "The guest is on a site of Zr, 0.01 Å from its centre. Empty site: Zr (5.6 Å from the guest)."}, "D": {"energy, eV": 0.04, "form": "The guest is on a site of Zr, 0.02 Å from its centre. Empty site: Zr (4.5 Å from the guest)."}}, "hops": [{"from": "B", "to": "C", "in which": "an atom of Zr moves 3.21 Å", "top, eV": 0.65}, {"from": "C", "to": "D", "in which": "an atom of Zr moves 3.24 Å", "top, eV": 0.67}, {"from": "D", "to": "C", "in which": "an atom of Zr moves 3.24 Å", "top, eV": 0.67}, {"from": "C", "to": "B", "in which": "an atom of Zr moves 3.21 Å", "top, eV": 0.65}, {"from": "B", "to": "B", "in which": "the guest moves 3.05 Å", "top, eV": 0.67}]}, "run_times": ["r²SCAN relaxation of the perfect supercell, in our DFT code (96 atoms): 91 s on 16 vCPUs (AMD EPYC).", "r²SCAN single points at the full cutoff, on the fine mesh with a search for lower electronic states, and on the coarse mesh, in our DFT code, 2 runs (95 to 96 atoms): 557 to 639 s each on 16 vCPUs (AMD EPYC).", "single points in PBEsol, RPBE, optB86b-vdW, in our DFT code, 2 runs (95 to 96 atoms): 147 to 154 s each on 8 vCPUs (AMD EPYC).", "relaxations of a reference crystal or molecule in each functional, in our DFT code, 4 runs (2 atoms): 6 to 13 s each on 8 vCPUs (AMD EPYC).", "a search for forms and paths with the learned potential PET-MAD-S 1.6, which only proposes structures (95 atoms): 245 s on 8 vCPUs (AMD EPYC).", "a stretch of the search for the lowest path, which is many r²SCAN relaxations and elastic bands, in our DFT code (95 atoms): 256 s on one H100.", "r²SCAN single points at the full cutoff, on the fine mesh with a search for lower electronic states, and on the coarse mesh, in our DFT code, 10 runs (95 to 96 atoms): 33 to 68 s each on one H100.", "single points in PBEsol, RPBE, optB86b-vdW, in our DFT code, 2 runs (95 to 96 atoms): 10 to 162 s each on one H100.", "a search for single sites' forms with the learned potential PET-MAD-S 1.6, which only proposes structures, 2 runs (95 to 96 atoms): 61 to 129 s each on 4 vCPUs (AMD EPYC).", "r²SCAN relaxations of one site, in our DFT code, 2 runs (95 to 96 atoms): 86 to 150 s each on 8 vCPUs (AMD EPYC, AMD EPYC 9755)."]}